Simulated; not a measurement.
{"formula": "Sr3MgAl8", "space_group": "R3m", "property": "optical response and colour of a metal", "method": {"name": "r²SCAN", "program": "dft", "known_error": "In our tests on 21 metals, its reflectance near 633 nm missed the measured one by 4 percentage points in the median, but by 19 to 28 in copper, TiN and AuAl₂, and in an earlier test by 38 in VN."}, "notes": ["The spectrum is that of independent particles, without local fields or spin–orbit coupling. The free electrons' damping isn't calculated, but taken as 0.1 eV. The transitions between bands are smeared by 0.1 eV, and their lifetimes, which would smooth peaks and dips, are left out.", "A reflectance is a flat surface's at normal incidence, and the colour is that of its mirror reflection in daylight. They and ε are means over polarisations. The film is free-standing and has that mean ε, and the sunlight is AM1.5G. The sphere is far smaller than the wavelength, and a value for a range is a mean over photon energy. The dip is the lowest clear local minimum from 390 to 750 nm, and its place is only rough.", "The lowest plasmon is taken as the first energy at which ε₁ rises through zero with an ε₂ under 2, or under 5 if that zero is sharp. The strongest peak of energy loss can lie far higher. Over 8 eV ε₁ often grazes zero, so the plasmon can be many eV wide, and another zero could have counted. Its energy hasn't been tested against measurement."], "structure": {"cell": {"a": 5.751, "c": 28.091}, "sites": [["Sr", "3a", 0, 0, 0], ["Sr", "3a", 0, 0, 0.1259], ["Sr", "3a", 0, 0, 0.5034], ["Mg", "3a", 0, 0, 0.628], ["Al", "3a", 0, 0, 0.3144], ["Al", "3a", 0, 0, 0.8131], ["Al", "9b", 0.1667, 0.8333, 0.395], ["Al", "9b", 0.1671, 0.8329, 0.8989]], "relaxed_in": "r²SCAN", "starting_structure": "a calculated one from the Alexandria database"}, "values": {"unscreened_plasma_energy_of_free_electrons_eV": 5.09, "least_unscreened_plasma_energy_over_polarisations_eV": 4.82, "polarisation_of_plasmon_and_onset": "none, as they are those of the mean ε", "lowest_plasmon_eV": 12.77, "interband_onset_eV": null, "reflectance_percent": {"450 nm": 63, "550 nm": 63, "633 nm": 64, "650 nm": 65}, "permittivity_at_633_nm": {"ε1": -9.1, "ε2": 19}, "dip_in_reflectance": {"wavelength_nm": 420, "reflectance_percent": 61}, "interband_ε2": {"0.5 eV": 86, "0.75 eV": 53, "1 eV": 38, "1.25 eV": 30, "1.5 eV": 24, "2 eV": 19, "3 eV": 13, "5 eV": 3.9}, "plasmonic_quality_−ε1/ε2_at_633_nm": 0.47, "colour_CIELAB": {"L*": 83, "a*": -1, "b*": 0, "C*": 1}, "sunlight_absorbed_by_an_opaque_piece_percent": 30, "daylight_through_a_10_nm_film_percent": 21, "width_of_hyperbolic_range_eV": 0.0, "absorption_of_a_small_sphere_in_water_um2_per_um3": {"400 to 700 nm": 15, "700 to 1350 nm": 4.2}, "mean_interband_ε2_from_800_to_2500_nm": 42}, "ground_state": {"method": "r²SCAN", "program": "dft", "energy_above_hull_meV_per_atom": 73, "magnetic_order": "none"}, "notes_on_the_results": {"notes": ["The free electrons' plasma energy is 5.09 eV (5.2 across c and 4.8 along c). With the transitions between bands, the lowest plasmon lies at 12.77 eV, where the mean ε₁ rises through zero and ε₂, with the free electrons' part, is 0.15.", "The mean ε₂ of the transitions between bands is already over 1 at 0.3 eV, the lowest energy that is looked at, so no onset is given. A clear window, in which it stays under 1 just above the plasmon, is looked for only where the plasmon lies under 5 eV.", "At 633 nm, depending on the polarisation, it reflects 64% across c and 62% along c, a contrast of 2 points.", "The absorption of a small sphere of it in water has no strong, clear peak between 0.5 and 5 eV, but rises to 97 μm² per μm³ by 5 eV. The sphere's plasmon needs ε₁ near −3.5 and a small ε₂."]}, "run_times": {"this_property": ["r²SCAN single point with independent-particle optics (12 atoms, 256 k-points, 127 bands, k·p interpolation between the k-points): 79 s on 4 vCPUs (AMD EPYC)."]}}